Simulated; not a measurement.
{"formula": "Tl5Br4Cl", "space_group": "Immm", "property": "refractive index and optical absorption", "method": {"name": "r²SCAN+rVV10 by independent particles, moved to HSE06's gap, without excitons, local fields, phonons or spin–orbit coupling", "program": "dft", "known_error": "In our tests on 54 crystals with direct gaps over 1.2 eV, it missed the refractive index measured below the gap by 3% on average, while Abbe numbers were about a quarter too high, and absorption near the edge was often only half the measured."}, "notes": ["The onsets share the error of HSE06's gap. In our tests on ten halides of Tl or Pb, HSE06 without spin–orbit coupling missed the measured gap by 0.3 eV on average, either way.", "In our tests on five halides of Tl or Pb, HSE06's gap with the coupling was 0.4 to 1.0 eV narrower than the measured one.", "Coordinates of k are in the reciprocal axes of the conventional cell.", "The remaining notes are on the crystal's structure and ground state.", "Without spin–orbit coupling, the gap in r²SCAN+rVV10 of a halide of Tl or Pb is typically about 10% too narrow.", "With spin–orbit coupling a gap in r²SCAN+rVV10 is usually too narrow, so it needn't be nearer the real one than the gap without."], "caution": "Some of these results are doubtful; see the notes after them.", "structure": {"cell": {"a": 4.64, "b": 6.555, "c": 23.115}, "sites": [["Tl", "2a", 0, 0, 0], ["Tl", "4i", 0, 0, 0.2024], ["Tl", "4i", 0, 0, 0.4059], ["Br", "4j", 0.5, 0, 0.1009], ["Br", "4j", 0.5, 0, 0.3041], ["Cl", "2d", 0.5, 0, 0.5]], "relaxed_in": "r²SCAN+rVV10", "starting_structure": "a calculated one from the Alexandria database"}, "values": {"refractive_index_at_long_wavelengths": 2.19, "electronic_permittivity": 4.78, "refractive_index_at_589_nm": 2.31, "refractive_index_at_589_nm_by_polarisation": {"along a": 2.31, "along b": 2.32, "along c": 2.31}, "birefringence_at_long_wavelengths": 0.001, "birefringence_at_589_nm": 0.002, "abbe_number": 11, "onset_of_direct_absorption_at_1_per_μm_eV": 2.79, "onset_above_band_gap_eV": 0.04, "onset_of_direct_absorption_at_10_per_μm_eV": 3.79, "direct_absorption_at_589_nm_per_μm": 0, "efficiency_of_an_ideal_solar_cell_0.5_μm_thick_by_direct_absorption_percent": 7.0}, "ground_state": {"method": "r²SCAN+rVV10", "program": "dft", "energy_above_hull_meV_per_atom": 36, "magnetic_order": "none"}, "notes_on_the_results": {"notes": ["Every transition is moved up by 0.43 eV, which makes the least direct gap 2.75 eV, as in HSE06. That is also its band gap.", "The transition across r²SCAN+rVV10's least direct gap, at the zone-boundary point k = (0.5, 0.5, 0), is allowed: its Kane energy 2|p|²/m is 1.40 eV, as a mean over polarisations (2.7 along a, 1.5 along b and 0.00 along c).", "Up to 10 eV, the mean ε₂, smoothed by 0.1 eV, has peaks of 10 at 5.6 eV and 2.3 at 9.6 eV.", "Sunlight (AM1.5G) offers 3.5 mA/cm² above the band gap of 2.75 eV, of which a film 500 nm thick on a mirror, with no reflection at its front, absorbs 3.1. With only the radiative loss of a perfect absorber with that gap, a film's efficiency would be 7.0%.", "Spin–orbit coupling, which is left out, narrows the least direct gap by 0.24 eV, and may move the onsets by as much. The Abbe number would be lower, with the edge so near to blue light."]}, "run_times": {"this_property": ["HSE06 single point with band energies (10 atoms, 25 k-points, bands at 4 k-points): 9 s on 16 vCPUs (AMD EPYC).", "r²SCAN+rVV10 single point with independent-particle optics (10 atoms, 64 k-points, 111 bands, k·p interpolation between the k-points): 65 s on 4 vCPUs (AMD EPYC).", "r²SCAN+rVV10 single point with independent-particle optics (10 atoms, 64 k-points, 1 k-point for the optics, 21 empty bands): 28 s on 4 vCPUs (AMD EPYC).", "Together these used 8.6 vCPU-minutes."]}}